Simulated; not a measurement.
{"formula": "TlFeP3O9", "space_group": "P1", "property": "magnetic ground state among collinear orders", "method": {"name": "r²SCAN+U (U = 2.5 eV on Fe)", "program": "dft", "known_error": "On oxides and halides with a U in our tests, it told rightly whether a magnet has a net moment or is an antiferromagnet in 158 of 184, missed measured ordered moments by 0.3 μB on average, and gave an order to 10 of 11 that really have none. Its competing phases and elements may have used any of our builds. Put on one zero, their energies agreed within 0.13 meV per atom in nine of ten, but about one magnetic run in fifty ended in another state."}, "notes": ["The moments are spins alone, and a site's is that within a sphere whose radius is about 0.4 of its atom's shortest bond.", "The values with spin–orbit coupling rest on a further run, with no atom moved and the spins started along c. All the others leave it out.", "In our tests on oxides, the gap in r²SCAN with a U missed measured ones by 0.5 eV on average, and was about as often too wide as too narrow.", "With spin–orbit coupling a gap in r²SCAN+U is usually too narrow, so it needn't be nearer the real one than the gap without.", "With a U, an order of the d orbitals can distort a crystal far more than it really does."], "caution": "Some of these results are doubtful; see the notes after them.", "structure": {"cell": {"a": 6.452, "b": 6.478, "c": 6.504, "alpha": 107.33, "beta": 107.38, "gamma": 107.54}, "sites": [["Tl", "1a", 0, 0, 0], ["Fe", "1a", 0.5084, 0.508, 0.5097], ["P", "1a", 0.4056, 0.9903, 0.5482], ["P", "1a", 0.5475, 0.4065, 0.9894], ["P", "1a", 0.9882, 0.5477, 0.4055], ["O", "1a", 0.1305, 0.7954, 0.3975], ["O", "1a", 0.1479, 0.426, 0.4481], ["O", "1a", 0.3959, 0.1338, 0.7928], ["O", "1a", 0.42, 0.4444, 0.1431], ["O", "1a", 0.4467, 0.1458, 0.4227], ["O", "1a", 0.5655, 0.8707, 0.6016], ["O", "1a", 0.6063, 0.5697, 0.8748], ["O", "1a", 0.7936, 0.3948, 0.1338], ["O", "1a", 0.8683, 0.5982, 0.5655]], "relaxed_in": "r²SCAN+U (U = 2.5 eV on Fe)", "starting_structure": "a guess, made by putting other elements into another crystal's structure, and relaxing or resizing it with learned potentials"}, "values": {"magnetic_order": "antiferromagnetic", "kind_of_order_is_decided_in_this_method": true, "net_moment_μB_per_formula_unit": 0.0, "site_moments_μB": {"Fe": [3.51, -3.51]}, "with_spin_orbit": {"sizes_of_spin_moments_μB": {"Fe": 3.51}}, "without_it_on_the_same_k_points": {"sizes_of_spin_moments_μB": {"Fe": 3.51}}, "list_of_orders": [{"order": "the ground state's order (spins opposed in all of the Fe–Fe pairs at 6.45 Å, all at 6.48 Å and none at 6.50 Å)", "energy_meV_per_magnetic_atom": -0.5}, {"order": "spins opposed in all of the Fe–Fe pairs at 6.45 Å, none at 6.48 Å and none at 6.50 Å", "energy_meV_per_magnetic_atom": -0.5}, {"order": "spins opposed in all of the Fe–Fe pairs at 6.45 Å, none at 6.48 Å and all at 6.50 Å", "energy_meV_per_magnetic_atom": -0.4}, {"order": "spins opposed in all of the Fe–Fe pairs at 6.45 Å, all at 6.48 Å and all at 6.50 Å", "energy_meV_per_magnetic_atom": -0.4}, {"order": "parallel spins", "energy_meV_per_magnetic_atom": 0}]}, "ground_state": {"method": "r²SCAN+U", "program": "dft", "energy_above_hull_meV_per_atom": 0}, "notes_on_the_results": {"notes": ["By their coarse meshes of k-points, the list's energies can be several meV off.", "The lowest orders that were compared lie within 1 meV per magnetic atom of each other, so in this method the crystal would order only below about 10 K, if at all, unless other pairs of spins couple more strongly.", "The crystal's structure is within 0.1 Å of space group R3.", "The crystal's relaxation began in space group R3 with 14 atoms in the primitive cell, and didn't keep that symmetry.", "Spins are opposed in all of the Fe–Fe pairs at 6.45 Å and in all at 6.48 Å. The spins form alternating (1 −1 0) layers, 5.2 Å apart. With its spins parallel, the net moment is 4.00 μB per formula unit, which counts the spin outside the spheres too.", "This is the lowest state found from nine collinear starts. The list's distances and energies, per Fe, are from rougher runs with fewer k-points, on the structure relaxed from parallel spins. With the full k-points, and relaxed only where that promised a gain, this state lies 0.5 meV per Fe below parallel spins. Relaxing this order promised next to no gain, so its structure is the one to which the parallel start relaxed. The list leaves out further states, from −0.1 up.", "The electrons with a U may settle in several states, and this is the lowest that a search found in this cell. The orbitals with a U have less symmetry than the starting structure, and the atoms were free to follow."]}}